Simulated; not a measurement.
{"series": "Core levels after adsorption of substituted benzenes on bare TiN(100)", "what_changes": "the substituent", "about": "These values are gathered from the members' own records, and the series may have further members that aren't given here. A pair of members is compared in the methods that have both. The methods disagree on it if two put it in opposite orders, each by more than any stated margin, and it's otherwise too close to tell if one is within that margin. Signs are counted likewise. A percentage is null where the mean size is within the margin. Agreement between methods doesn't show that they're right.", "quantities": [{"quantity": "shift of the named atom's line from the free molecule's, in eV", "methods_and_checks": ["Plane-wave PAW DFT in VASP 6.6.1, as the difference of total energies with and without a core hole, corrected on a surface for the hole's periodic images. Each functional takes the same structure, which r²SCAN+rVV10 in our DFT code relaxed, mostly from a learned potential's proposal. Each element's binding energies are tied to one measured line, so the functionals' agreement on their size shows little, and it's their changes between members that test them. The runs have a frozen core, and on our test molecules r²SCAN's 2p shifts of Al, Si, P and S were on average 6 to 7% larger than all-electron PySCF's, by up to 0.6 eV, and some metals' were off by as large a share or more. A small shift whose initial- and final-state parts nearly cancel can be off by a larger one. A member with unlike atoms of an element gives the sort that its note names. Unless the quantity names an element, that atom can be of another element from one member to the next, as the one that binds comes first. Outside metals each face has its own zero, its vacuum level, so a change of binding energy between faces includes that of their potentials, and spectra wouldn't show it as it stands. Members can differ in their site and coverage, and their own records have the known errors."], "members": [{"member": "aniline", "note": "1s of N in aniline, bonded to 2 H and C, and to Ti of the surface; counted from free aniline's N bonded to 2 H and C; its sort is unchecked against measurements", "r²SCAN": -1.32, "RPBE": -1.48, "PBEsol": -1.28}, {"member": "PhSH", "note": "2p3/2 of S in PhSH, bonded to H and C, and to Ti of the surface; counted from free PhSH's S bonded to H and C; its sort is unchecked against measurements", "r²SCAN": -2.16, "RPBE": -2.3, "PBEsol": -2.08}, {"member": "benzaldehyde", "note": "1s of O in benzaldehyde, bonded to C, and to Ti of the surface; counted from free benzaldehyde's O bonded to C; its sort is unchecked against measurements", "r²SCAN": -3.63, "RPBE": -3.7, "PBEsol": -3.49}], "agreement": {"margin": 0.1, "all methods": {"on_each_member's_sign": {"agree": 3, "disagree": 0}, "on_each_pair's_order": {"agree": 3, "disagree": 0}}, "RPBE against r²SCAN": {"on_each_member's_sign": {"agree": 3, "disagree": 0}, "on_each_pair's_order": {"agree": 3, "disagree": 0}, "mean_difference": -0.123, "mean_absolute_difference_as_percent_of_the_mean_size": 5.2, "mean_absolute_difference_in_changes_between_members_as_percent_of_their_mean_size": 3.9}, "PBEsol against r²SCAN": {"on_each_member's_sign": {"agree": 3, "disagree": 0}, "on_each_pair's_order": {"agree": 3, "disagree": 0}, "mean_difference": 0.0867, "mean_absolute_difference_as_percent_of_the_mean_size": 3.7, "mean_absolute_difference_in_changes_between_members_as_percent_of_their_mean_size": 4.3}}}, {"quantity": "C 1s binding energy from the Fermi level, in eV", "methods_and_checks": ["Plane-wave PAW DFT in VASP 6.6.1, as the difference of total energies with and without a core hole, corrected on a surface for the hole's periodic images. Each functional takes the same structure, which r²SCAN+rVV10 in our DFT code relaxed, mostly from a learned potential's proposal. Each element's binding energies are tied to one measured line, so the functionals' agreement on their size shows little, and it's their changes between members that test them. The runs have a frozen core, and on our test molecules r²SCAN's 2p shifts of Al, Si, P and S were on average 6 to 7% larger than all-electron PySCF's, by up to 0.6 eV, and some metals' were off by as large a share or more. A small shift whose initial- and final-state parts nearly cancel can be off by a larger one. A member with unlike atoms of an element gives the sort that its note names. Unless the quantity names an element, that atom can be of another element from one member to the next, as the one that binds comes first. Outside metals each face has its own zero, its vacuum level, so a change of binding energy between faces includes that of their potentials, and spectra wouldn't show it as it stands. Members can differ in their site and coverage, and their own records have the known errors."], "members": [{"member": "aniline", "note": "1s of C in aniline, bonded to 2 C and N; its sort is unchecked against measurements", "r²SCAN": 286.18, "RPBE": 286.04, "PBEsol": 286.17}, {"member": "PhSH", "note": "1s of C in PhSH, bonded to 2 C and S; its sort is unchecked against measurements", "r²SCAN": 285.72, "RPBE": 285.6, "PBEsol": 285.74}, {"member": "benzaldehyde", "note": "1s of C in benzaldehyde, bonded to H, O and C, and to Ti of the surface; its sort is unchecked against measurements", "r²SCAN": 285.31, "RPBE": 285.22, "PBEsol": 285.31}], "agreement": {"margin": 0.1, "all methods": {"on_each_member's_sign": {"agree": 3, "disagree": 0}, "on_each_pair's_order": {"agree": 3, "disagree": 0}}, "RPBE against r²SCAN": {"on_each_member's_sign": {"agree": 3, "disagree": 0}, "on_each_pair's_order": {"agree": 3, "disagree": 0}, "mean_difference": -0.117, "mean_absolute_difference_as_percent_of_the_mean_size": 0.0, "mean_absolute_difference_in_changes_between_members_as_percent_of_their_mean_size": 5.7}, "PBEsol against r²SCAN": {"on_each_member's_sign": {"agree": 3, "disagree": 0}, "on_each_pair's_order": {"agree": 3, "disagree": 0}, "mean_difference": 0.00333, "mean_absolute_difference_as_percent_of_the_mean_size": 0.0, "mean_absolute_difference_in_changes_between_members_as_percent_of_their_mean_size": 3.4}}}, {"quantity": "shift from the substrate's own line, of a surface atom that the species has changed, in eV", "methods_and_checks": ["Plane-wave PAW DFT in VASP 6.6.1, as the difference of total energies with and without a core hole, corrected on a surface for the hole's periodic images. Each functional takes the same structure, which r²SCAN+rVV10 in our DFT code relaxed, mostly from a learned potential's proposal. Each element's binding energies are tied to one measured line, so the functionals' agreement on their size shows little, and it's their changes between members that test them. The runs have a frozen core, and on our test molecules r²SCAN's 2p shifts of Al, Si, P and S were on average 6 to 7% larger than all-electron PySCF's, by up to 0.6 eV, and some metals' were off by as large a share or more. A small shift whose initial- and final-state parts nearly cancel can be off by a larger one. A member with unlike atoms of an element gives the sort that its note names. Unless the quantity names an element, that atom can be of another element from one member to the next, as the one that binds comes first. Outside metals each face has its own zero, its vacuum level, so a change of binding energy between faces includes that of their potentials, and spectra wouldn't show it as it stands. Members can differ in their site and coverage, and their own records have the known errors."], "members": [{"member": "aniline", "note": "2p3/2 of surface Ti bonded to 5 N, and to N of the species; its sort is unchecked against measurements", "r²SCAN": 0.1, "RPBE": 0.07, "PBEsol": 0.07}, {"member": "PhSH", "note": "2p3/2 of surface Ti bonded to 5 N, and to S of the species; its sort is unchecked against measurements", "r²SCAN": 0.07, "RPBE": 0.04, "PBEsol": 0.04}, {"member": "benzaldehyde", "note": "2p3/2 of surface Ti bonded to 5 N, and to O of the species; its sort is unchecked against measurements", "r²SCAN": 0.73, "RPBE": 0.62, "PBEsol": 0.6}], "agreement": {"margin": 0.1, "all methods": {"on_each_member's_sign": {"agree": 1, "disagree": 0, "too_close_to_tell": 2}, "on_each_pair's_order": {"agree": 2, "disagree": 0, "too_close_to_tell": 1}}, "RPBE against r²SCAN": {"on_each_member's_sign": {"agree": 1, "disagree": 0, "too_close_to_tell": 2}, "on_each_pair's_order": {"agree": 2, "disagree": 0, "too_close_to_tell": 1}, "mean_difference": -0.0567, "mean_absolute_difference_as_percent_of_the_mean_size": 18.9, "mean_absolute_difference_in_changes_between_members_as_percent_of_their_mean_size": 12.1}, "PBEsol against r²SCAN": {"on_each_member's_sign": {"agree": 1, "disagree": 0, "too_close_to_tell": 2}, "on_each_pair's_order": {"agree": 2, "disagree": 0, "too_close_to_tell": 1}, "mean_difference": -0.0633, "mean_absolute_difference_as_percent_of_the_mean_size": 21.1, "mean_absolute_difference_in_changes_between_members_as_percent_of_their_mean_size": 15.2}}}]}